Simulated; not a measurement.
{"formula": "SrPdPtGa5", "space_group": "Imm2", "property": "relaxed structure and formation energy", "method": {"name": "r²SCAN", "program": "dft", "known_error": "On alloys and other crystals with few anions or none in our tests, it missed measured formation enthalpies by 0.05 eV per atom and volumes by 1.5% on average. Its competing phases and elements may have used any of our builds. Put on one zero, their energies agreed within 0.13 meV per atom in nine of ten, but about one magnetic run in fifty ended in another state."}, "notes": ["A learned potential took the relaxation's first steps, and DFT finished it. No distortion of lower symmetry was looked for, except any that an order of spins or orbitals brings, so the crystal may be unstable against one.", "The values with spin–orbit coupling rest on a further run, with no atom moved. All the others leave it out.", "The hull is built from a list of measured and predicted phases of these elements, in the same method. Most of those were relaxed by a learned potential and then loosely by DFT, which in a few left the potential's cell as it was.", "In our tests the cohesive energies of 22 transition metals missed by 0.4 eV per atom on average, and a compound carries its elements' errors in proportion.", "The states at the Fermi level are averaged over about 0.1 eV.", "A label such as Ga1 counts that element's sites, in the structure's order.", "The formation energy is relative to fcc Sr (ferromagnetic in r²SCAN, unlike the real metal; the moments lower that metal by about 8 meV per Sr atom), fcc Pd (ferromagnetic in r²SCAN, unlike the real metal; the moments lower that metal by about 10 meV per Pd atom), fcc Pt and α-Ga.", "Our list of phases has no other structure of this formula, so none was compared."], "structure": {"cell": {"a": 4.124, "b": 7.238, "c": 10.099}, "sites": [["Sr", "2a", 0, 0, 0], ["Pd", "2b", 0, 0.5, 0.2374], ["Pt", "2b", 0, 0.5, 0.7616], ["Ga", "2b", 0, 0.5, 0.001], ["Ga", "4d", 0, 0.1919, 0.6451], ["Ga", "4d", 0, 0.1925, 0.3501]], "relaxed_in": "r²SCAN", "before_relaxation": {"source": "a calculated one from the Open Quantum Materials Database", "space_group": "Imm2", "cell": {"a": 4.158, "b": 7.388, "c": 10.148}, "sites": [["Sr", "2a", 0, 0, 0], ["Pd", "2b", 0, 0.5, 0.2395], ["Pt", "2b", 0, 0.5, 0.7597], ["Ga", "2b", 0, 0.5, 0.0009], ["Ga", "4d", 0, 0.1921, 0.6467], ["Ga", "4d", 0, 0.1927, 0.3487]]}}, "values": {"formation_energy_eV_per_atom": -0.624, "energy_above_hull_meV_per_atom": 41, "cohesive_energy_eV_per_atom": 3.85, "band_gap_eV": 0.0, "states_at_fermi_level_per_eV_per_atom": 0.26, "unenhanced_sommerfeld_coefficient_mJ_per_K2_per_mol_of_atoms": 0.6, "density_g_per_cm3": 8.13, "volume_Å3_per_atom": 18.84, "magnetic_order": "none", "formation_energy_with_spin_orbit_eV_per_atom": -0.618, "band_gap_with_spin_orbit_eV": 0.0, "states_at_fermi_level_with_spin_orbit_per_eV_per_atom": 0.26, "dimensions_of_bonding": 3, "is_polar": true, "nearest_neighbours_Å": {"Pd–Ga": 2.39, "Pt–Ga": 2.42, "Sr–Pt": 3.35}, "neighbours": {"Sr": "2 Pt at 3.35 Å, 2 Pd at 3.36 Å and 14 Ga at 3.37 to 3.84 Å", "Pd": "7 Ga (1 at 2.39, 2 at 2.50 and 4 at 2.66 Å) and 2 Sr at 3.36 Å", "Pt": "7 Ga (1 at 2.42, 2 at 2.52 and 4 at 2.64 Å) and 2 Sr at 3.35 Å", "Ga1": "1 Pd at 2.39 Å, 1 Pt at 2.42 Å (Pd–Ga–Pt 180°), 8 Ga (4 at 2.88 and 4 at 2.92 Å) and 2 Sr at 3.62 Å", "Ga2": "1 Pt at 2.52 Å, 2 Pd at 2.66 Å, 6 Ga at 2.78 to 3.04 Å and 2 Sr at 3.37 Å", "Ga3": "1 Pd at 2.50 Å, 2 Pt at 2.64 Å, 6 Ga at 2.79 to 3.04 Å and 3 Sr (2 at 3.39 and 1 at 3.80 Å)"}, "lowest_mixture_of_other_formulas": [{"formula": "SrPtGa3", "space_group": "Cmcm", "share_of_atoms": 0.417, "formation_energy_eV_per_atom": -0.761, "structure_is_by_analogy": true}, {"formula": "SrPtGa6", "space_group": "P4/mmm", "share_of_atoms": 0.333, "formation_energy_eV_per_atom": -0.552, "structure_is_from": "OQMD"}, {"formula": "PdGa", "space_group": "P2_13", "share_of_atoms": 0.25, "formation_energy_eV_per_atom": -0.656, "structure_is_from": "the Materials Project"}], "energy_above_that_mixture_meV_per_atom": 41}, "notes_on_the_results": {"notes": ["No moments survive from a start with parallel spins."]}, "run_times": {"relaxation_and_ground_state": ["The learned potential PET-MAD, first guess at the structure, which DFT may not use (8 atoms): 16 s on 4 vCPUs (AMD EPYC).", "r²SCAN single point, 4 runs (8 atoms): from 11 s (72 k-points, spin-polarised) to 28 s (576 k-points) on 4 vCPUs (AMD EPYC), summing to 75 s.", "r²SCAN relaxation, 2 runs (8 atoms): 11 s (288 k-points, 5 steps) and 14 s (576 k-points, 3 steps) on 16 vCPUs (AMD EPYC).", "r²SCAN single point with band energies (8 atoms, 288 k-points, bands at 244 k-points): 16 s on 16 vCPUs (AMD EPYC).", "r²SCAN single point with density of states (8 atoms, 135 k-points, 1,080-point k-mesh for the density of states): 34 s on 4 vCPUs (AMD EPYC).", "r²SCAN+SOC single point with density of states (8 atoms, 135 k-points, 1,080-point k-mesh for the density of states): 35 s on 16 vCPUs (AMD EPYC).", "Together these used 29 vCPU-minutes."]}}